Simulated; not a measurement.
{"formula": "Na4Pu3ZrS8", "space_group": "R-3m", "property": "magnetic ground state among collinear orders", "method": {"name": "r²SCAN", "program": "dft", "known_error": "On compounds of Ce, Yb and the actinides in our tests, it told rightly whether a magnet has a net moment or is an antiferromagnet in 29 of 41, and gave moments to 30 of 43 that have no magnetic order."}, "notes": ["The moments are spins alone, and a site's is that within a sphere whose radius is about 0.4 of its atom's shortest bond.", "A label such as S1 counts that element's sites, in the structure's order.", "The values with spin–orbit coupling rest on a further run, with no atom moved and the spins started along c. All the others leave it out. A small change in an actinide's spin doesn't show that the coupling matters little.", "The polarisation is averaged over about 0.1 eV.", "A partly filled 5f shell has several states in r²SCAN, and a calculation can end in one that is up to 0.1 eV per atom above the lowest, with another gap and another ranking of the magnetic orders. In our tests, r²SCAN's volumes for metals with moments on plutonium ran from 6% too small to 10% too large.", "The moments on plutonium are the spins alone, without the orbital moment, which opposes the spin and is usually as large or larger. The real moments on plutonium, and their order, may be quite different, and in many such metals they vanish. With five 5f electrons plutonium's real moment is about 1 μB at most, and with six it is zero, so a larger spin here doesn't mean a larger real moment.", "r²SCAN can give a metal moments that are too large, or that the real one lacks, and can choose the wrong order."], "caution": "Some of these results are doubtful; see the notes after them.", "values": {"magnetic_order": "ferromagnetic", "kind_of_order_is_decided_in_this_method": false, "net_moment_μB_per_formula_unit": 16.0, "magnetisation_T": 0.51, "site_moments_μB": {"Pu": 4.85, "Zr": 0.21, "S1": -0.06, "S2": -0.04}, "spin_polarisation_at_fermi_level_percent": 100, "whole_band_gap_of_the_insulating_spin_eV": 2.81, "with_spin_orbit": {"sizes_of_spin_moments_μB": {"Pu": 4.64, "Zr": 0.26}, "net_spin_moment_μB_per_formula_unit": 15.54}, "without_it_on_the_same_k_points": {"sizes_of_spin_moments_μB": {"Pu": 4.85, "Zr": 0.21}, "net_spin_moment_μB_per_formula_unit": 16.0}, "list_of_orders": [{"order": "parallel spins", "energy_meV_per_magnetic_atom": 0}, {"order": "spins opposed in none of the Pu–Pu pairs at 4.01 Å and all at 6.99 Å", "energy_meV_per_magnetic_atom": 2.2}, {"order": "spins opposed in 1/3 of the Pu–Pu pairs at 4.01 Å and 1/3 at 6.99 Å", "energy_meV_per_magnetic_atom": 27}, {"order": "spins opposed in 1/3 of the Pu–Pu pairs at 4.01 Å and 5/6 at 6.99 Å", "energy_meV_per_magnetic_atom": 27}]}, "structure": {"cell": {"a": 8.015, "c": 19.784}, "sites": [["Na", "3a", 0, 0, 0], ["Na", "9e", 0.5, 0, 0], ["Pu", "9d", 0.5, 0, 0.5], ["Zr", "3b", 0, 0, 0.5], ["S", "6c", 0, 0, 0.2458], ["S", "18h", 0.1564, 0.8436, 0.5751]], "relaxed_in": "r²SCAN", "starting_structure": "a calculated one from the Alexandria database"}, "ground_state": {"method": "r²SCAN", "program": "dft", "energy_above_hull_meV_per_atom": 15}, "notes_on_the_results": {"notes": ["By their coarse meshes of k-points, the list's energies can be several meV off.", "The magnetic order is undecided, since the lowest states are too close to rank with confidence. One of them has opposed spins and no net moment, and the values are for another.", "This is the lowest state found from eight collinear starts. The list's distances and energies, per Pu, are from rougher runs with fewer k-points, on the structure relaxed from parallel spins. With the full k-points, and relaxed only where that promised a gain, the best other state lies 2.1 meV per Pu higher. The list leaves out further states, from +33 up.", "It is a half-metal, with its gap in the minority spin. DFT can miss strong correlation in the 5f bands of plutonium, so the real states at the Fermi level may be quite different.", "Spin–orbit coupling takes the ground state's density of states at the Fermi level from 0.51 to 0.74 per eV per atom. So large a change may come from a sharp peak, and is then unreliable."]}}